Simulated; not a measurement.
{"step": "AlBr3* → AlBr2* + Br*", "face": "Al₃Sc(111)", "about": "Part of a network of reactions for the thermal atomic layer deposition of Al3Sc on itself. The slab was cut from the crystal at rev-vdW-DF2's lattice (a = 4.094 Å), and is 7.3 Å thick, with its lowest 50% of atoms held and Al and Sc outermost. In rev-vdW-DF2 it had the lowest surface energy of 9 endings of 5 low-index faces that aren't polar, each in its smallest cell, at chemical potentials midway between those of the film's equilibria with its two neighbouring solids. In rev-vdW-DF2's tests of this slab with Cl, CO and an adatom, a finer k-mesh than the energies' moved an energy of adsorption by up to 0.03 eV (2.3%), a wider cell (where the site was the same) by 0.04 eV (2.8%), and more held layers by 0.11 eV (7.6%), where the percentages are of those energies' mean size.", "method": "Plane-wave PAW DFT in our DFT code. rev-vdW-DF2 made the structures and vibrations, from starts that learned potentials proposed, and r²SCAN+rVV10, optB88-vdW and RPBE are single points on those structures. optB88-vdW is close kin to rev-vdW-DF2, so their agreement shows little, and RPBE has no dispersion, so it binds large fragments too weakly. A star marks what is adsorbed. Each fragment is alone in its cell on a clean face, where a film that grows is crowded and rough. Energies are electronic, with no zero-point energy unless they say so. The slab is Al48Sc16, with its lowest 32 atoms held, in a cell of 1.16 nm² by 25 Å, with a dipole correction. Its k-mesh is 2×2 shifted for structures and 3×3 shifted for energies, which are extrapolated from a Gaussian smearing of 0.2 eV. Each energy had a search for lower electronic states. rev-vdW-DF2's also tested for a magnet, and the other methods have spin only where it found one. Wavenumbers are with the slab held still, so by the reduced mass the stretch of a bond to one of its atoms is too low, by up to about half where that atom is much the lighter. Reactants and products are each at their lowest found, and apart, from runs that aren't among those timed here. Free molecules and solids were relaxed in rev-vdW-DF2 too, in cells and meshes of their own, and each method has one cutoff for them and the slab. Atoms count as bonded within 1.22 times the sum of their covalent radii plus 0.1 Å, and hollows of different stacking aren't told apart.", "search": "The learned potential PET-MAD began 18 scans and 40 guesses with the bonds half made, and refined the lowest, which it also tried at 24 other places. Another learned potential climbed from 32 copies of the lowest tops. DFT tried 4 of the lowest paths, and a lower one may exist. Moves between sites and conformers are taken to be faster than the step. One calculator jumped between all these structures, which is the likely cause of any warning on its trajectory's energy.", "known_errors": ["Against 15 barriers of small molecules on Ru, Rh, Ir and NiAl, derived from measurements (three are those of functionals that match molecular beams, one of them RPBE), the mean absolute error was 0.41 eV (46% of the mean size) in rev-vdW-DF2, 0.50 (55%) in r²SCAN+rVV10, 0.35 (39%) in optB88-vdW and 0.16 (18%) in RPBE. On average rev-vdW-DF2 put the 7 from the gas 0.56 eV (77%) too low, the 5 splittings on the surface 0.29 eV (31%) too low and the 3 recombinations 0.28 eV (22%) too high. In rev-vdW-DF2, 29 differences between them of over 0.2 eV (0.87 on average) were 58% off, and 86% had the right sign. So rev-vdW-DF2 missed our pass mark (0.2 eV and 25%, with differences under 50% off and 85% right in sign). RPBE met it. Trends between faces are barely tested. No measured case had a halogen, a precursor or a large ligand, or was on Mo or a silicide.", "In all 26 whole reactions that were checked against tabulated enthalpies (of metal halides, carbonyls and RuO₄), all four methods put the way from the gaseous precursor to the film too far uphill, by a mean 1.6 to 1.9 eV a molecule (47% to 57% of the mean size). Their spread doesn't show this error, and how it's shared among the steps is unknown.", "A random 162 steps were searched again on PET-MAD alone, about three times as hard and from another seed. In rev-vdW-DF2 its top was over 0.1 eV lower (about 14% of a typical barrier) in 24, and that much higher in 11. Only 10 of the lower ones were converged saddles that lead to the products, and those were at most 0.5 eV lower.", "As a test of the program alone, VASP made r²SCAN+rVV10 single points on the same structures for 1099 steps of smaller fragments without spin. Its barriers differed from our DFT code's by a mean 0.004 eV (0.6% of their mean size), and by at most 0.03."], "outcome": "The top is a saddle that was converged on DFT's forces, with a negative curvature along its mode. DFT relaxations from its two sides gave the structures before and after it. Those could stop at 0.05 eV/Å, so either may be a shelf and no true minimum.", "top_above_the_reactants_eV": {"rev-vdW-DF2": 0.08, "r²SCAN+rVV10": 0.12, "optB88-vdW": 0.1, "RPBE": 0.12, "range": "0.04 eV, 38% of their mean size (0.04 eV without RPBE)"}, "top_above_the_free_molecule_eV": {"rev-vdW-DF2": -1.96, "r²SCAN+rVV10": -1.97, "optB88-vdW": -1.98, "RPBE": -0.94, "range": "1.04 eV, 61% of their mean size (0.02 eV without RPBE)", "signs": "agree"}, "reaction_energy_eV": {"rev-vdW-DF2": -0.21, "r²SCAN+rVV10": -0.23, "optB88-vdW": -0.19, "RPBE": -0.23, "range": "0.04 eV, 19% of their mean size (0.04 eV without RPBE)", "signs": "agree"}, "rates": {"about": "By transition-state theory, at kT/h over the highest in free energy of the top and the two sides, with no tunnelling, diffusion or count of equivalent paths. Where two fragments meet, a constant is per site, and is to be multiplied by both coverages. The adsorbate's atoms vibrate harmonically on a rigid slab, with imaginary modes and those under 50 cm⁻¹ raised to that, which understates the entropy of what is loosely bound.", "°C": [200, 300, 400], "forward": {"rev-vdW-DF2_zero_point_change_to_the_top_eV": -0.01, "rev-vdW-DF2_prefactor_over_the_top_at_300_°C_per_s": "3.3e+12", "log10_rate_constant_per_s": {"rev-vdW-DF2": [11.7, 11.9, 12.0], "r²SCAN+rVV10": [11.3, 11.6, 11.7], "optB88-vdW": [11.6, 11.7, 11.9], "RPBE": [11.3, 11.6, 11.7], "range": [0.4, 0.3, 0.3], "range_without_RPBE": [0.4, 0.3, 0.3]}}, "backward": {"rev-vdW-DF2_zero_point_change_to_the_top_eV": -0.01, "rev-vdW-DF2_prefactor_over_the_top_at_300_°C_per_s": "3.0e+12", "log10_rate_constant_per_s": {"rev-vdW-DF2": [9.4, 10.0, 10.3], "r²SCAN+rVV10": [8.8, 9.5, 9.9], "optB88-vdW": [9.5, 10.0, 10.4], "RPBE": [8.8, 9.5, 9.9], "range": [0.7, 0.5, 0.5], "range_without_RPBE": [0.7, 0.5, 0.5]}}, "from_the_gas": {"about": "Of an ideal gas that is trapped at every collision, and then either leaves or takes this step, on 15 sites a nm².", "collisions_per_site_and_s_at_10_Pa": [4900.0, 4500.0, 4100.0], "log10_chance_per_collision": {"rev-vdW-DF2": [0.0, 0.0, 0.0], "r²SCAN+rVV10": [0.0, 0.0, 0.0], "optB88-vdW": [0.0, 0.0, 0.0], "RPBE": [0.0, 0.0, 0.0], "range": [0.0, 0.0, 0.0], "range_without_RPBE": [0.0, 0.0, 0.0]}}}, "in_rev-vdW-DF2": {"apart": {"AlBr3*": "Al to 2 Al and 1 Sc; Br to 1 Sc (×2)", "AlBr2*": "Al to 2 Al and 1 Sc; Br to 1 Sc", "Br*": "Br to 2 Al and 1 Sc"}, "along_the_path": {"before": {"eV_against_the_top_on_the_structures_mesh": -0.08, "parting_Al1–Br4_Å": 2.57, "bonded": "Al to 2 Al and 1 Sc; Br to 1 Sc; Br to 1 Al and 1 Sc"}, "top": {"eV_against_the_top_on_the_structures_mesh": 0.0, "parting_Al1–Br4_Å": 3.43, "bonded": "Al to 1 Al and 1 Sc; Br to 1 Sc; Br to 1 Al and 1 Sc"}, "after": {"eV_against_the_top_on_the_structures_mesh": -0.24, "parting_Al1–Br4_Å": 4.6, "bonded": "Al to 2 Al and 1 Sc; Br to 1 Sc; Br to 2 Al and 1 Sc"}}, "at_the_top": {"bonds_to_the_slab_Å": {"Al1–Al(s)": [2.58], "Al1–Sc(s)": [2.93], "Br2–Sc(s)": [2.9], "Br4–Sc(s)": [2.69], "Br4–Al(s)": [2.72]}, "own_bonds_Å": {"Al1–Br2": 2.38, "Al1–Br3": 2.28}, "bader_charge_e": -1.29, "bader_charges_e": {"Al1": 0.96, "Br2": -0.77, "Br3": -0.76, "Br4": -0.72}, "work_function_eV": {"clean": 4.43, "with_it": 4.88}, "d_band_centre_of_the_bonded_atoms_when_clean_eV": 1.95, "largest_move_of_a_slab_atom_Å": 0.17, "wavenumbers_cm-1": "21i 29 31 37 53 57 68 91 129 140 321 422", "structure_Å": "Al1 0.00 0.00 2.16; Br2 1.30 -1.89 2.80; Br3 -0.40 1.32 3.98; Br4 -3.40 -0.49 2.10; Sc(s) 1.16 -1.51 -0.07; Al(s) -0.30 1.08 -0.16; Sc(s) -4.61 -1.48 -0.08; Al(s) -3.18 1.13 -0.07"}}, "notes": ["No barrier was sought between the gas and its adsorbed state."], "run_times": ["a search for a fragment's poses with the learned potential PET-MAD (68 atoms): 325 s on 16 vCPUs (AMD EPYC).", "a search for a step's saddles with the learned potential PET-MAD (68 atoms): 393 s on 16 vCPUs (AMD EPYC).", "rev-vdW-DF2 search for a saddle and its ends in our DFT code, with the learned potential PET-MAD choosing the steps, 2 runs (68 atoms): 203 to 335 s each on 16 vCPUs (AMD EPYC).", "rev-vdW-DF2 relaxation of a slab in our DFT code (64 atoms): 17 s on 16 vCPUs (AMD EPYC).", "rev-vdW-DF2 single point on a slab in our DFT code, with a search for lower electronic states, 3 runs (64 to 68 atoms): 14 to 212 s each on 16 vCPUs (AMD EPYC).", "r²SCAN+rVV10 single point on a slab in our DFT code, with a search for lower electronic states, 2 runs (64 to 68 atoms): 59 to 77 s each on 16 vCPUs (AMD EPYC).", "optB88-vdW single point on a slab in our DFT code, with a search for lower electronic states, 2 runs (64 to 68 atoms): 23 to 35 s each on 16 vCPUs (AMD EPYC, Intel Xeon).", "RPBE single point on a slab in our DFT code, with a search for lower electronic states, 2 runs (64 to 68 atoms): 12 to 21 s each on 16 vCPUs (AMD EPYC).", "searches for saddles and their ends with a learned potential, and not DFT (68 atoms): 13 s on one shared H100.", "rev-vdW-DF2 force constants of an adsorbate by finite differences in our DFT code (68 atoms): 208 s on 16 vCPUs (AMD EPYC)."]}